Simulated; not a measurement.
{"formula": "Lu2Ti2O7", "space_group": "Fd-3m", "property": "vacancy", "of": {"defect": "Ti vacancy", "charge": 0}, "method": {"name": "r²SCAN supercell, relaxed in a fixed cell", "program": "dft", "known_error": "In 25 pure metals the vacancy's energy was 0.3 eV from the measured one on average and up to 1.1 eV off, and five vacancies other than O's in compounds with a gap were 0.2 to 1.1 eV too low; no alloy or metallic compound was checked, and of magnetic compounds only two oxides, whose O vacancies were 0.3 and 0.9 eV too high."}, "notes": ["Those differ slightly, which adds to the error of any difference between the runs, and can by itself fail a check.", "Only the neutral defect was calculated, though in a crystal with a gap a charged one may cost less.", "The remaining notes are on the crystal's structure and ground state.", "A real form can lie above another if it is made at high pressure or temperature. DFT can also misrank two forms, as r²SCAN puts rutile above anatase, and hcp Co above bcc.", "In a wide-gap oxide of Ti, V, Nb, Ta, Mo or W, the gap in r²SCAN is typically 0 to 15% below the measured edge of absorption, by our tests."], "values": {"formation_energy_with_its_atom_put_in_its_element_eV": null, "element_as": null, "change_of_net_moment_muB": null}, "structure": {"origin_choice": 2, "cell": {"a": 9.999}, "sites": [["Lu", "16c", 0, 0, 0], ["Ti", "16d", 0.5, 0.5, 0.5], ["O", "8a", 0.125, 0.125, 0.125], ["O", "48f", 0.4179, 0.125, 0.125]], "relaxed_in": "r²SCAN", "starting_structure": "a calculated one from the Materials Project"}, "ground_state": {"method": "r²SCAN", "program": "dft", "energy_above_hull_meV_per_atom": 19, "magnetic_order": "none"}, "notes_on_the_results": {"notes": ["Its energy isn't settled. Of the 42 atoms over 5.4 Å away, it moves 1 by more than the 0.5 Å that is allowed. The largest such move is Lu's 0.54 Å, so the supercell may be too small for it, or the crystal unstable. In a supercell of 88 atoms that repeats every 10.0 Å, the calculation gave 12.68 eV for the vacancy, against ω-Ti (space group P6/mmm, lower in r²SCAN than its usual form). The cell's net moment changed by 2.00 μB. A lone vacancy's energy in this crystal may be very different, so nothing here counts as a value. A learned potential (PET-OMat) gave DFT its first guess. Five further starting structures for DFT had a new bond or two between the vacancy's anions. One of those gave the lowest form.", "The remaining notes are on the crystal's structure and ground state.", "The crystal lies 19 meV per atom above another structure of this formula, one built by analogy with a form of Tb₂Ti₂O₇, in space group P2_1."]}, "run_times": {"this_property": ["The learned potential PET-OMat, relaxations of a supercell with a vacancy (87 atoms, 1 defect position): 2.2 min on 16 vCPUs (Intel Xeon).", "r²SCAN relaxation in a fixed cell, 12 runs (2×2×2 k-mesh): from 41 s (87 atoms, 8 steps) to 2.1 min (87 atoms, spin-polarised, 9 steps) on 16 vCPUs (AMD EPYC), summing to 17 min.", "r²SCAN single point, 23 runs: from 29 s to 3.0 min (both of those: 87 atoms, 2×2×2 k-mesh, spin-polarised) on 16 vCPUs (AMD EPYC), summing to 26 min.", "r²SCAN single point, 3 runs: from 4 s (22 atoms, 32 k-points) to 51 s (87 atoms, 2×2×2 k-mesh) on 4 vCPUs (AMD EPYC), summing to 61 s.", "r²SCAN single point, 2 runs (87 atoms, 2×2×2 k-mesh, spin-polarised): 2.7 to 2.9 min each on 16 vCPUs (AMD EPYC).", "Together these used 14 vCPU-hours.", "Its runs, timed or not, include those on the perfect crystal, but not any shared ones behind its element's energy."]}}